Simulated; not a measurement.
{"formula": "Bi2GaSe4Cl", "space_group": "C2/m", "property": "band gap", "method": {"name": "HSE06, without phonons or spin–orbit coupling, but for the values that name the coupling", "program": "dft", "known_error": "In our tests on 56 compounds of Tl, Pb or Bi, HSE06 without spin–orbit coupling missed the measured gap by 0.5 eV on average, and was usually too wide."}, "notes": ["HSE06's band edges were sought on its k-mesh, at points where the ground state's bands lie at or near their edges, and where its own levels pointed to a narrower gap. So a place that symmetry doesn't fix is usually taken from those bands, and is only rough.", "The change that spin–orbit coupling makes to the gap is from HSE06 made self-consistent with it.", "In our tests on 16 gaps under 4 eV, HSE06 with the coupling was 0.2 eV narrower than measured on average, and it can be 1 eV narrower in an ionic crystal.", "Coordinates of k are in the reciprocal axes of the conventional cell."], "values": {"band_gap_eV": 1.51, "gap_type": "indirect", "valence_top_at": "Γ", "conduction_bottom_at": "near k = (0.39, 0, −0.36)", "least_direct_gap_eV": 1.6, "least_direct_gap_at": "near k = (0.35, 0, −0.31)", "band_gap_with_spin_orbit_eV": 1.3, "least_direct_gap_with_spin_orbit_eV": 1.4}, "structure": {"cell": {"a": 12.611, "b": 3.962, "c": 9.126, "beta": 118.12}, "sites": [["Bi", "4i", 0.1993, 0, 0.7368], ["Ga", "2a", 0, 0, 0], ["Se", "4i", 0.1588, 0, 0.3019], ["Se", "4i", 0.3851, 0, 0.0618], ["Cl", "2d", 0, 0.5, 0.5]], "relaxed_in": "r²SCAN+rVV10", "starting_structure": "a calculated one from the Open Quantum Materials Database"}, "ground_state": {"method": "r²SCAN+rVV10", "program": "dft", "energy_above_hull_meV_per_atom": 49, "band_gap_eV": 1.18, "band_gap_with_spin_orbit_eV": 1.0, "magnetic_order": "none"}, "notes_on_the_results": {"notes": ["At their nearest, the two edges' k-points lie 0.26 Å⁻¹ apart."]}, "run_times": {"this_property": ["HSE06 single point with band energies, 2 runs (8 atoms): 10 s (24 k-points, bands at 2 k-points) and 18 s (108 k-points, bands at 12 k-points) on 16 vCPUs.", "HSE06+SOC single point with band energies (8 atoms, 24 k-points, bands at 2 k-points): 2.6 min on 16 vCPUs (Intel Xeon).", "Together these used 50 vCPU-minutes."]}}